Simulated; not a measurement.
{"formula": "Ca2Mg3Cu", "space_group": "P6_3/mmc", "property": "relaxed structure and formation energy", "method": {"name": "r²SCAN", "program": "dft", "known_error": "On alloys and other crystals with few anions or none in our tests, it missed measured formation enthalpies by 0.05 eV per atom and volumes by 1.5% on average. Its competing phases and elements may have used any of our builds. Put on one zero, their energies agreed within 0.13 meV per atom in nine of ten, but about one magnetic run in fifty ended in another state."}, "notes": ["A learned potential took the relaxation's first steps, and DFT finished it. No distortion of lower symmetry was looked for, except any that an order of spins or orbitals brings, so the crystal may be unstable against one.", "The hull is built from a list of measured and predicted phases of these elements, in the same method. Most of those were relaxed by a learned potential and then loosely by DFT, which in a few left the potential's cell as it was.", "In our tests the cohesive energies of 22 transition metals missed by 0.4 eV per atom on average, and a compound carries its elements' errors in proportion.", "The states at the Fermi level are averaged over about 0.1 eV.", "The formation energy is relative to fcc Ca, hcp Mg and fcc Cu.", "Our list of phases has no other structure of this formula, so none was compared."], "values": {"formation_energy_eV_per_atom": -0.07, "energy_above_hull_meV_per_atom": 56, "cohesive_energy_eV_per_atom": 2.27, "band_gap_eV": 0.0, "states_at_fermi_level_per_eV_per_atom": 0.65, "unenhanced_sommerfeld_coefficient_mJ_per_K2_per_mol_of_atoms": 1.53, "density_g_per_cm3": 2.4, "volume_Å3_per_atom": 24.97, "magnetic_order": "none", "dimensions_of_bonding": 3, "is_polar": false, "nearest_neighbours_Å": {"Mg–Cu": 2.9, "Ca–Mg": 3.41}, "neighbours": {"Ca": "9 Mg (3 at 3.41 and 6 at 3.53 Å), 3 Cu at 3.54 Å and 4 Ca (1 at 3.63 and 3 at 3.66 Å)", "Mg": "2 Cu at 2.90 Å, 4 Mg (2 at 2.93 and 2 at 3.13 Å) and 6 Ca (2 at 3.41 and 4 at 3.53 Å) [icosahedron]", "Cu": "6 Mg at 2.90 Å and 6 Ca at 3.54 Å [icosahedron]"}, "lowest_mixture_of_other_formulas": [{"formula": "CaMg2", "space_group": "P6_3/mmc", "share_of_atoms": 0.75, "formation_energy_eV_per_atom": -0.131, "structure_is_from": "the Materials Project"}, {"formula": "CaCu5", "space_group": "P6/mmm", "share_of_atoms": 0.125, "formation_energy_eV_per_atom": -0.115, "structure_is_from": "the Materials Project"}, {"formula": "CaCu", "space_group": "P2_1/m", "share_of_atoms": 0.125, "formation_energy_eV_per_atom": -0.108, "structure_is_from": "the Materials Project"}], "energy_above_that_mixture_meV_per_atom": 56}, "structure": {"cell": {"a": 6.058, "c": 9.429}, "sites": [["Ca", "4f", "1/3", "2/3", 0.0574], ["Mg", "6h", 0.8387, 0.6774, 0.25], ["Cu", "2a", 0, 0, 0]], "relaxed_in": "r²SCAN", "before_relaxation": {"source": "a calculated one from the Alexandria database", "space_group": "P6_3/mmc", "cell": {"a": 6.092, "c": 9.375}, "sites": [["Ca", "4f", "1/3", "2/3", 0.058], ["Mg", "6h", 0.8381, 0.6762, 0.25], ["Cu", "2a", 0, 0, 0]]}}, "notes_on_the_results": {"notes": ["No lower state came from starting with parallel or opposed spins."]}, "run_times": {"relaxation_and_ground_state": ["The learned potential PET-MAD, first guess at the structure, which DFT may not use (12 atoms): 17 s on 4 vCPUs (AMD EPYC).", "r²SCAN single point, 8 runs (12 atoms): from 9 s (144 k-points, light settings) to 22 s (144 k-points, spin-polarised, light settings) on 4 vCPUs (AMD EPYC), summing to 2.2 min.", "r²SCAN single point, 2 runs (24 atoms, 72 k-points, spin-polarised, light settings): 24 to 28 s each on 16 vCPUs (AMD EPYC).", "r²SCAN relaxation (12 atoms, 144 k-points, 5 steps): 10 s on 16 vCPUs (AMD EPYC).", "r²SCAN single point with band energies (12 atoms, 245 k-points, bands at 88 k-points): 12 s on 16 vCPUs (AMD EPYC).", "Together these used 30 vCPU-minutes."]}}